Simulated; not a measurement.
{"formula": "BiInSe2", "space_group": "R3m", "property": "dielectric response", "method": {"name": "r²SCAN perturbation theory for the field, and r²SCAN+rVV10 finite displacements for the vibrations, at 0 K", "program": "dft", "known_error": "In our tests of r²SCAN on salts of Pb or Bi, without spin–orbit coupling, the static permittivity was typically 17% from the measured one and up to 68% (12 crystals), and the electronic permittivity was typically 26% too low where it was over 10 (6 crystals)."}, "notes": ["r²SCAN can greatly overstate the polar distortion of a salt of Pb or Bi, and the frequencies and the static permittivity may then be well off.", "The indices and the reflectance, at normal incidence, hold well below the gap and above the vibrations, and the polarisability is by Clausius and Mossotti's relation. A single permittivity is a mean over directions, and the single index and the reflectance follow from the mean electronic permittivity. The principal indices are listed lowest first, and the birefringence is their spread.", "Tensors have x along a and y in the plane of a and b, and a Born tensor is that of the atom at its site's listed position, with a row for each direction of the field. An element's sites are numbered in the structure's order.", "The listed frequencies are harmonic, at Γ and transverse, with each degenerate set given once. Stability away from Γ wasn't calculated.", "The static permittivity is for a cell that keeps its shape, so it leaves out any part from a piezoelectric strain.", "The remaining notes are on the crystal's structure and ground state.", "The ground state's two gaps alone don't show whether spin–orbit coupling has inverted the bands.", "Without spin–orbit coupling, the gap in r²SCAN+rVV10 of a compound of Pb, Bi or Po can be far wider than the real one, as it is in PbTe and Bi₂Te₃.", "With spin–orbit coupling a gap in r²SCAN+rVV10 is usually too narrow, unless the bands are inverted, so it needn't be nearer the real one than the gap without."], "caution": "Some of these results are doubtful; see the notes after them.", "values": {"static_permittivity": 64.8, "electronic_permittivity": 19.0, "ionic_permittivity": 45.8, "refractive_index": 4.35, "principal_refractive_indices": [4.272, 4.272, 4.514], "birefringence": 0.242, "reflectance_below_the_gap": 0.392, "electronic_polarisability_Å3_per_formula_unit": 23.9, "static_permittivity_tensor": [[69.4, 0, 0], [0, 69.4, 0], [0, 0, 55.6]], "electronic_permittivity_tensor": [[18.3, 0, 0], [0, 18.3, 0], [0, 0, 20.4]], "born_charges_e": [{"site": "Bi", "mean": 5.65, "tensor": [[6.63, 0, 0], [0, 6.63, 0], [0, 0, 3.69]]}, {"site": "In", "mean": 2.62, "tensor": [[1.94, 0, 0], [0, 1.94, 0], [0, 0, 3.99]]}, {"site": "Se1", "mean": -4.04, "tensor": [[-4.34, 0, 0], [0, -4.34, 0], [0, 0, -3.45]]}, {"site": "Se2", "mean": -4.23}], "infrared_active_frequencies_cm-1": [49, 71, 77, 126, 130, 155], "permittivity_that_each_adds": [1.35, 10.0, 32.5, 0.27, 1.43, 0.28], "other_optical_frequencies_cm-1": [], "highest_polar_longitudinal_frequency_cm-1": 165}, "structure": {"cell": {"a": 4.157, "c": 23.44}, "sites": [["Bi", "3a", 0, 0, 0], ["In", "3a", 0, 0, 0.1759], ["Se", "3a", 0, 0, 0.4023], ["Se", "3a", 0, 0, 0.5879]], "relaxed_in": "r²SCAN+rVV10", "starting_structure": "a calculated one from the Alexandria database"}, "ground_state": {"method": "r²SCAN+rVV10", "program": "dft", "energy_above_hull_meV_per_atom": 115, "magnetic_order": "none"}, "notes_on_the_results": {"notes": ["The least direct gap is only 0.53 eV in r²SCAN+rVV10, whose gaps are usually too narrow, and spin–orbit coupling is left out, so the electronic permittivity and the figures that follow from it may be far off.", "Of the 45.8 that the ions add to the mean permittivity, 32.5 comes from the vibration at 77 cm⁻¹ (kinetic energy 68% Se, 21% Bi and 11% In) and 10.0 from that at 71 cm⁻¹ (67% In and 31% Se). The lowest vibration that adds 0.1 or more is at 49 cm⁻¹ (64% In and 33% Bi), and adds 1.35. The polar vibrations' mean frequency, weighted by what each adds and taken over inverse squares, is 75 cm⁻¹.", "The lowest optical vibration's kinetic energy is 64% In and 33% Bi, and the highest one's 67% Se and 27% Bi.", "Spin–orbit coupling more than halves the gap in r²SCAN+rVV10, so these values, which leave it out, may be far off.", "The remaining notes are on the crystal's structure and ground state.", "Another structure of this formula, one built by analogy with a form of TlBiSe₂, in space group R-3m, lies 26 meV per atom below the crystal."]}, "run_times": {"this_property": ["r²SCAN+rVV10 finite-difference Γ-point phonons with their ground state (4 atoms, 392 k-points): 29 s on 16 vCPUs (AMD EPYC).", "r²SCAN DFPT permittivity and Born charges with their ground state (4 atoms, 392 k-points, further k-points of its own for the field's response): 32 s on 16 vCPUs (AMD EPYC).", "Together these used 16 vCPU-minutes."]}}